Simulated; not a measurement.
{"formula": "YCo4As2", "space_group": "P4_2/mnm", "property": "magnetic ground state among collinear orders", "method": {"name": "r²SCAN", "program": "dft", "known_error": "On metals of V to Ni other than oxides and halides in our tests, it told rightly whether a magnet has a net moment or is an antiferromagnet in 82 of 96, made strong magnets' net moments 14% too large on average, and gave moments to 13 of 22 that have no magnetic order. Its competing phases and elements may have used any of our builds. Put on one zero, their energies agreed within 0.13 meV per atom in nine of ten, but about one magnetic run in fifty ended in another state."}, "notes": ["The moments are spins alone, and a site's is that within a sphere whose radius is about 0.4 of its atom's shortest bond.", "Moments that are too large can reverse the polarisation's sign, as they do in iron.", "r²SCAN puts the magnetic metals Cr, Fe and Co too low in energy beside many of their compounds, so one that has been made can seem unstable, most of all where that element is among its competing phases.", "In our tests r²SCAN made most magnetic metals' net moments too large, a few by over half. A weak moment can be several times too large, and even a large one may not be real."], "caution": "Some of these results are doubtful; see the notes after them.", "structure": {"cell": {"a": 7.229, "c": 3.796}, "sites": [["Y", "2a", 0, 0, 0], ["Co", "8i", 0.148, 0.5848, 0], ["As", "4f", 0.2825, 0.2825, 0]], "relaxed_in": "r²SCAN", "starting_structure": "a guess, made by putting other elements into another crystal's structure, and relaxing or resizing it with learned potentials"}, "values": {"magnetic_order": "ferromagnetic", "kind_of_order_is_decided_in_this_method": true, "net_moment_μB_per_formula_unit": 6.01, "magnetisation_T": 0.71, "site_moments_μB": {"Y": -0.04, "Co": 1.62}, "spin_polarisation_at_fermi_level_percent": -42, "list_of_orders": [{"order": "parallel spins", "energy_meV_per_magnetic_atom": 0}, {"order": "spins opposed in none of the Co–Co pairs at 2.47 Å, none at 2.58 Å, half at 2.73 Å and half at 4.47 Å", "energy_meV_per_magnetic_atom": 25}, {"order": "spins opposed in none of the Co–Co pairs at 2.47 Å, none at 2.58 Å, all at 2.73 Å and all at 4.47 Å", "energy_meV_per_magnetic_atom": 30}, {"order": "spins opposed in none of the Co–Co pairs at 2.47 Å, half at 2.58 Å, all at 2.73 Å and none at 4.47 Å", "energy_meV_per_magnetic_atom": 98}, {"order": "spins opposed in all of the Co–Co pairs at 2.47 Å, half at 2.58 Å, all at 2.73 Å and none at 4.47 Å", "energy_meV_per_magnetic_atom": 131}]}, "ground_state": {"method": "r²SCAN", "program": "dft", "energy_above_hull_meV_per_atom": 107}, "notes_on_the_results": {"notes": ["By their coarse meshes of k-points, the list's energies can be several meV off.", "The polarisation is averaged over about 0.1 eV, and is negative since it favours the minority spin.", "This is the lowest state found from 18 collinear starts. The list's distances and energies, per Co, are from rougher runs with fewer k-points, on the structure relaxed from parallel spins. With the two compared states relaxed and with the full k-points, the best other state lies 17.4 meV per Co higher. The list leaves out further states, from +106 up.", "The best other state, which lay at +25 meV per Co in the rougher runs, has relaxed into a structure that differs from the ground state's by a strain of up to 1.6% and shifts of up to 0.06 Å. A start with parallel spins that is relaxed from there reaches no clearly lower form."]}}